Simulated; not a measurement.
{"formula": "PdS2", "space_group": "Pbca", "property": "point defect", "of": {"defect": "Br on S's site"}, "method": {"name": "HSE06 supercell at one k-point, with the atoms held where r²SCAN+rVV10 left them after a search in PBEsol, and corrected for its size", "program": "VASP 6.6.1, with our DFT code for the band gap and the permittivities, and pydefect 0.10.1 for the correction", "known_error": "Twenty donors' levels were 0.13 eV from measured ones on average, but the eight deeper than 0.1 eV were 0.3 off and the worst 1.2; those tests had no host whose gap r²SCAN closes."}, "notes": ["This method can miss carriers that trap themselves on low-spin Co in its oxides, so it may miss one on Pd here, and a shallow level may in truth be deep.", "Only the nearest neighbours are listed, so longer bonds may be left out."], "caution": "Some of these results are doubtful; see the notes after them.", "structure": {"cell": {"a": 5.479, "b": 5.562, "c": 7.511}, "sites": [["Pd", "4a", 0, 0, 0], ["S", "8c", 0.1049, 0.1104, 0.4175]], "relaxed_in": "r²SCAN+rVV10", "starting_structure": "a measured one from the Crystallography Open Database"}, "values": {"host_band_gap_eV": 0.86, "stable_charges": null, "transition_levels": [{"charges": "0/-1", "above_valence_band_eV": null, "below_conduction_band_eV": null}]}, "ground_state": {"method": "r²SCAN+rVV10", "program": "our DFT code", "energy_above_hull_meV_per_atom": 0, "magnetic_order": "none"}, "notes_on_the_results": {"notes": ["Charges from +1 to −1 were calculated, in a supercell of 48 atoms whose images lie 10.8 Å apart. There, at one mean-value k-point, away from Γ, VASP relaxed eight defect structures with PBEsol, and then, with r²SCAN+rVV10, the best at each charge that the defect held. A relaxation stops, often at its first step in the second functional, once it is predicted to gain under 4 meV more in the first or 8 meV in the second, and that gain is counted. One that runs out of steps may have up to 50 meV left. The size correction (after Kumagai and Oba) uses a static permittivity of 6.8 to 16.5 by axis. That permittivity may not be converged.", "VASP then ran HSE06 on two of the defect's structures and on the perfect cell, with the atoms held. Those are the states that were stable in r²SCAN or might become so, and the hybrid hasn't tested any other charge. The valence-band top is the perfect cell's highest level, moved by r²SCAN's step from its k-point to the true top, and the gap of 0.9 eV is HSE06's by our DFT code.", "As the Fermi level rises through the gap, the defect's charge seems to go from 0 to −1. (0/−1) isn't settled, and came out shallow: no deeper state of its hole was found, and a hydrogen-like model with a calculated band mass of 0.69 free-electron masses binds it by roughly 0.063 eV. No positive state was found to be stable in the gap.", "Counting from the valence-band top, the study from r²SCAN+rVV10's energies, in the same gap, has (0/−1) shallow, about 0.063 eV from the valence-band top by a hydrogen-like model. Not all of that study's levels are settled.", "At a charge of −1, it has 2 Pd at 2.45 to 2.49 Å, where S had 1 S at 2.09 Å and 2 Pd at 2.33 Å, and lies 0.5 Å off the site.", "In HSE06 some of the charge is in a band at a charge of 0, so that state is left out.", "These further numbers aren't settled. A state at a charge of 0 isn't counted, since some of the charge is in a band. If it is counted, then by HSE06's own states, at 0 and −1, (0/−1) lies 0.17 eV above the valence-band top. The energy of so spread a hole depends on the cell. At its one k-point, the perfect crystal's highest filled level lies 0.16 eV below the valence-band top, and the hole gains up to 0.14 eV by exchange with itself.", "The study in r²SCAN has this doubt. By a count of its electrons it could be a donor, but no run at a positive charge gave a state that is counted. r²SCAN's valence band lies above HSE06's, and may cover a donor level. So any level near that band may be wrong, and a positive charge may be stable.", "The remaining notes are on the crystal's structure and ground state.", "Learned potentials relaxed some other structures of this formula and put them higher, and DFT didn't calculate them, so one may still be lower.", "In r²SCAN+rVV10, a gap as narrow as this crystal's is often half the real one, or less."]}, "run_times": {"this_property": ["Our DFT code, r²SCAN single point, 2 runs (12 atoms): 6 s (36 k-points) and 14 s (200 k-points) on 4 vCPUs (Intel Xeon).", "Our DFT code, r²SCAN single point with band energies, 3 runs (12 atoms, 96 k-points): from 10 s (bands at 4 k-points) to 24 s (bands at 117 k-points) on 4 vCPUs (Intel Xeon 6975P-C), summing to 47 s.", "Our DFT code, r²SCAN single point with band energies (12 atoms, 96 k-points, bands at 16 k-points): 3 s on one H100 GPU.", "Our DFT code, HSE06 single point with band energies (12 atoms, 64 k-points, bands at 4 k-points): 50 s on 16 vCPUs (AMD EPYC).", "Our DFT code, HSE06 single point (12 atoms, 64 k-points): 26 s on 16 vCPUs (AMD EPYC).", "Our DFT code, r²SCAN DFPT Γ-point phonons, permittivity and Born charges with their ground state (12 atoms, 96 k-points, further k-points of its own for the field's response): 5 s on one H100 GPU.", "pydefect, finite-size charge corrections, 8 runs: 2 s each on 4 vCPUs, summing to 16 s.", "Its runs, timed or not, include those on the perfect crystal, and the semilocal search for the defect's structures."]}}